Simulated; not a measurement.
{"formula": "K2RuO3(OH)2", "space_group": "P2_12_12_1", "property": "band gap and magnetic moments under pressure", "method": {"name": "r²SCAN, from cells of slightly less and more volume with the shape and atoms relaxed, at 0 K", "program": "dft", "known_error": "In our tests of r²SCAN on nine mostly stiff crystals without moments, the gap's dE/d ln V was on average 1.0 eV from the measured one and its dE/dP 7 meV per GPa, though a soft crystal's error per GPa can be many times that, and those tests say nothing of a magnet's slopes."}, "notes": ["The remaining notes are on the crystal's structure and ground state.", "r²SCAN can choose the wrong magnetic order, or give one to a crystal that really has none."], "caution": "Some of these results are doubtful; see the notes after them.", "values": {"gap_slope_with_pressure_meV_per_GPa": -12.7, "gap_slope_with_log_volume_eV": 0.39, "least_direct_gap_slope_with_log_volume_eV": 0.29, "log_moment_slope_with_log_volume": 0.05, "hydrostatic_bulk_modulus_GPa": 30.4}, "structure": {"cell": {"a": 6.733, "b": 7.957, "c": 10.454}, "sites": [["K", "4a", 0.0386, 0.2395, 0.1895], ["K", "4a", 0.1328, 0.896, 0.9576], ["Ru", "4a", 0.0933, 0.4372, 0.8803], ["O", "4a", 0.0212, 0.5399, 0.0509], ["O", "4a", 0.1351, 0.238, 0.9442], ["O", "4a", 0.1453, 0.9896, 0.6778], ["O", "4a", 0.1728, 0.3431, 0.7057], ["O", "4a", 0.2024, 0.4253, 0.3705], ["H", "4a", 0.1434, 0.5736, 0.0949], ["H", "4a", 0.1514, 0.222, 0.7079]], "relaxed_in": "r²SCAN", "starting_structure": "a measured one from the Crystallography Open Database"}, "ground_state": {"method": "r²SCAN", "program": "dft", "energy_above_hull_meV_per_atom": 0, "band_gap_eV": 1.57, "magnetic_order": "antiferromagnetic"}, "notes_on_the_results": {"notes": ["With 2% less and more volume (steps of 0.02 in ln V), and the shape and atoms relaxed, in the same magnetic order, the pressure changes by +0.64 and −0.57 GPa, which is a bulk modulus of 30.4 GPa. Each 1% of volume changes a by 0.20%, b by 0.34% and c by 0.46%.", "The r²SCAN gap changes by −8 meV when squeezed and by +7 meV when stretched, so dE/d ln V is 0.39 eV and dE/dP is −12.7 meV per GPa.", "The least direct gap changes by −6 meV when squeezed and by +5 meV when stretched, so its dE/d ln V is 0.29 eV and its dE/dP is −9.6 meV per GPa.", "The integral of the spin density's size, which is 0.21 μB per atom, changes by −0.10% when squeezed and by +0.10% when stretched, so d ln m/d ln V is 0.05.", "A slope of under 1 eV in the volume is within the method's error, so even its sign is unsure.", "The remaining notes are on the crystal's structure and ground state.", "Without a U, the gap in r²SCAN of a compound with moments on an open d shell can be several times too narrow.", "The ground state leaves out spin–orbit coupling, which is strong on Ru, and can change or remove the moments, and with them the order and any gap."]}, "run_times": {"this_property": ["r²SCAN relaxation in a fixed cell, 6 runs (40 atoms, 72 k-points, spin-polarised): from 74 s (3 steps) to 4.1 min (7 steps) on 16 vCPUs, summing to 13 min.", "r²SCAN single point with band energies, 3 runs (40 atoms, 72 k-points, bands at 40 k-points, spin-polarised): 58 to 93 s each on 16 vCPUs, summing to 3.9 min.", "Together these used 4.5 vCPU-hours."]}}